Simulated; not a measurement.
{"series": "Guests put into the same voids of amorphous W₆₄B₂₀N₁₆, in which only the guest changes", "guest": "Mg", "host": "amorphous W₆₄B₂₀N₁₆", "what": "One extra Mg atom, put in turn into each cell's roomiest void and the roomiest that lies 4.5 Å or more from that, and the lowest way that was found out of the place in which it comes to rest. That can be the site of a host atom, which it has pushed away. These are single hops, often uphill or with neighbours moving too, and not a path across the film.", "method": "Plane-wave PAW DFT in our DFT code, in neutral cells at the host's own lattice, with a Gaussian smearing of 0.1 eV and no vibrational terms. r²SCAN relaxed the atoms to about 0.025 eV/Å, and ran climbing-image elastic bands to 0.06, at the one k-point (¼, ¼, ¼) and without the program's default test that a top has only one unstable direction. Its energies are single points with a search for lower electronic states, on a shifted 2×2×2 mesh, with a smooth cutoff centred on 510 eV, and are extrapolated to no smearing. PBEsol and RPBE have the same structures, scaled to the host's volume in that functional, with no relaxation or search of their own, so a very low barrier can come out negative. They start from r²SCAN's state, or for a foreign guest from V to Ni afresh, with a moment on it.", "search": "The learned potential PET-MAD-S 1.6 let the guest fall, up to six times, to any lower state that it found within 2 Å or behind a barrier under 0.3 eV. It then pulled it in up to 16 directions until it rested in a well 2 Å or more away, and relaxed up to six of those paths. r²SCAN ran up to four of the lowest. From r²SCAN's start, another learned potential then made bands to up to 32 points around the guest, and r²SCAN ran up to three of the lowest. Where r²SCAN met a lower start, both searches proposed again from there, for up to six rounds in all. r²SCAN's lowest band from the last start that moves the guest 1.8 Å or more is given, with any that ends in a well preferred.", "definitions": "The solution energy is the cell's with the guest, less the host's and that of an atom of the guest's element. Where the host relaxed to a lower state once the guest was taken out, that state is the reference (host_settled_by_eV). The barrier is the path's top over its start, and the top over the element is the sum of those two. Any settling of the glass along the path counts in its top and end. Where the guest's resting place includes the chief moves of a still lower state, which the same cell reached once a guest was taken out in another run, that one is the reference (host_settled_in_another_run_by_eV). An element's reference is its crystal, relaxed in each functional: hexagonal close-packed Mg. A rate is (kT/h) exp(−barrier/kT), with that prefactor assumed, for a guest that is already at the start. It ignores the hop back, and so is no rate of diffusion. Neighbours lie within 0.45 Å of the sum of the two covalent radii. Charges and volumes are Bader's, and are null where the program warned of unstable basins at or beside the guest, and for Be, whose charges proved erratic. Moments are Hirshfeld's, and in a host that is otherwise no magnet a small one on the cell alone may be an artefact. atoms_near lists those within 3.6 Å of the guest, by their x, y and z from it in Å. band is at the one k-point, and gives each image's distance of the guest from its start in Å, and its energy in eV. Of the other bands, an unfinished one was usually stopped as too high, so its top is no saddle, and one to no well ends under 0.05 eV below its top. band's_warnings are the program's own codes. estimated_change_at_a_relaxed_volume_eV comes from the pressures and the bulk modulus, and isn't included in any value.", "lab_check": "This missed its check. It rests on three loose measurements of Cu's activation energy, with a mark of 25% on average. The last probably includes the energy of solution, and our mean top over the element is 58% under it. We found no value that we could use for amorphous Ta–N, Ta–Si–N, Ti–Si–N, W–N or a carbide. In 32 scored cases in metallic glasses the same barrier was on average 53% off, and too low in all. So these single hops' barriers and rates shouldn't be taken for those of long-range diffusion. No solution energy was checked.", "known_errors": "Sites differ, so in nitrides and carbides a case's mean solution energy has a standard error of about 0.24 eV (34% of its typical size), and its mean barrier one of 0.23 eV (18%). In other hosts those are 0.16 eV (26%) and 0.18 eV (16%). A missed path leaves a barrier too high, and a missed site leaves a solution energy too high and usually its barrier too low. A settling of the glass that no run exposed counts as binding, and leaves a solution energy too low. The later rounds of the search lowered the first round's top by over 0.1 eV in 161 of 791 voids. In 5% of hops the motion across the top is chiefly the host's, so the barrier of the guest's own step may differ. In 15 cases, a search twice as hard from another seed moved 90 solution energies by a mean of 0.24 eV (31% of their mean size): 22 down and 14 up by over 0.1 eV, and at worst by 2.0. It moved 88 barriers by a mean of 0.29 eV (22% of their mean size): 22 down and 24 up by over 0.1 eV, and at worst by 2.5. It moved those 15 cases' mean barriers by a mean of 0.16 eV (12% of their mean size). Going from the one k-point to the mesh moved 1309 barriers of voids and vacancies by a mean of 0.05 eV (5% of their mean size), and a 3×3×3 mesh then moved 16 voids' barriers by a mean of 0.02 eV (1% of their mean size). VASP's r²SCAN, on the same structures, differed from 23 barriers by a mean of 0.005 eV (0.5% of their mean size). The test of a top's order left 13 voids' barriers unchanged, 12 of them in metallic glasses. Three more, in trial cells of nitrides, gave no comparison, as the repeat found a lower start. No larger cell was tried.", "the_host": {"cells": "3 periodic cells with no surface, chosen from four or five for a low energy and no strong Bragg peak, though so small a cell can be partly ordered or demixed. Learned potentials quenched them from the melt (NEP89, under 1 GPa, at about 10 and 200 K/ps; PET-MAD-S 1.6 at about 400 K/ps), with springs to keep hot anions from pairing. The learned PET-MAD-S 1.6 annealed each briefly and kept whichever of 630 or more local disturbances, swaps of unlike atoms among them, lowered it, and r²SCAN relaxed it to about zero stress. Such a glass can still settle further, and a deposited film can be more porous, less pure or crystalline.", "atoms_in_a_cell": {"B": 22, "N": 18, "W": 70}, "in_r²SCAN_without_spin": {"density_g_cm3": 16.06, "one_cell's_rough_bulk_modulus_GPa": 290, "states_at_the_Fermi_level_per_eV_and_atom": 0.43, "mean_Bader_charges_e": {"B": -0.95, "N": -1.54, "W": 0.7}}}, "over_the_voids": {"solution_energy_eV": {"count": 6, "mean": {"r²SCAN": 0.7, "PBEsol": 0.67, "RPBE": 0.86}, "r²SCAN's_range": [-0.19, 1.71], "r²SCAN's_standard_error": 0.36, "methods'_agreement_beyond_0.05_eV": {"on_each_member's_sign": {"agree": 3, "disagree": 0, "too_close_to_tell": 3}, "on_each_pair's_order": {"agree": 13, "disagree": 0, "too_close_to_tell": 2}}}, "barrier_eV": {"count": 6, "mean": {"r²SCAN": 2.29, "PBEsol": 2.34, "RPBE": 2.14}, "r²SCAN's_range": [0.93, 5.46], "r²SCAN's_standard_error": 0.68, "methods'_agreement_beyond_0.05_eV": {"on_each_member's_sign": {"agree": 6, "disagree": 0}, "on_each_pair's_order": {"agree": 14, "disagree": 1}}}, "top_over_the_element_eV": {"count": 6, "mean": {"r²SCAN": 2.99, "PBEsol": 3.01, "RPBE": 3.0}, "r²SCAN's_range": [1.25, 5.38], "r²SCAN's_standard_error": 0.56, "methods'_agreement_beyond_0.05_eV": {"on_each_member's_sign": {"agree": 6, "disagree": 0}, "on_each_pair's_order": {"agree": 15, "disagree": 0}}}}, "voids": [{"cell": 1, "doubts": ["Some of these results are doubtful; see the notes after them."], "solution_energy_eV": {"r²SCAN": -0.19, "PBEsol": -0.24, "RPBE": -0.03}, "barrier_eV": {"r²SCAN": 2.52, "PBEsol": 2.58, "RPBE": 2.32}, "top_over_the_element_eV": {"r²SCAN": 2.33, "PBEsol": 2.34, "RPBE": 2.29}, "end_over_start_eV": {"r²SCAN": 2.08, "PBEsol": 2.1, "RPBE": 1.84}, "log10_of_the_hop's_rate_per_s": {"100 °C": {"r²SCAN": -21.1, "PBEsol": -21.9, "RPBE": -18.5, "spread": 3.4}, "400 °C": {"r²SCAN": -5.7, "PBEsol": -6.2, "RPBE": -4.3, "spread": 1.9}}, "host_settled_by_eV": {"r²SCAN": 0.34}, "in_r²SCAN": {"start's_distance_from_the_void_Å": 0.2, "at_the_start": {"neighbours": {"N": {"count": 2, "shortest_Å": 1.99, "mean_Å": 2.16}, "W": {"count": 10, "shortest_Å": 2.62, "mean_Å": 2.9}}, "charge_e": 1.6, "volume_Å³": 4.7, "moment_μB": 0.0, "atoms_near": "N -1.54 -0.54 1.14; N -0.11 1.84 1.43; W 1.57 0.74 1.96; W -1.03 -2.48 -0.12; W -1.17 0.87 -2.33; W -1.16 2.50 -0.18; N -2.47 0.97 -0.77; W 1.28 2.06 -1.35; W 1.00 -0.74 -2.50; W 1.62 -2.30 0.14; N 1.45 -1.45 1.97; W 3.13 -0.13 -0.58; W -0.96 0.69 2.98; W -3.19 0.66 1.11; N 2.52 -1.79 -1.59; N -2.60 -1.90 -1.32"}, "host_atoms_displaced_over_1_Å_at_the_start": {"B": 2, "N": 1}, "rise_in_the_cell's_pressure_on_insertion_GPa": 2.16, "estimated_change_at_a_relaxed_volume_eV": {"solution_energy": -0.08, "barrier": -0.16}, "at_the_top": {"neighbours": {"B": {"count": 1, "shortest_Å": 2.29, "mean_Å": 2.29}, "N": {"count": 2, "shortest_Å": 1.95, "mean_Å": 1.98}, "W": {"count": 9, "shortest_Å": 2.55, "mean_Å": 2.9}}, "charge_e": 1.64, "volume_Å³": 4.6, "moment_μB": 0.0, "atoms_near": "N 1.89 0.29 0.37; N -1.38 1.44 0.21; B -1.42 -1.42 -1.10; W -2.41 -0.16 0.81; W -0.17 -0.56 -2.65; W 2.19 -0.50 -1.54; W 1.33 0.43 2.42; W 2.22 -1.75 0.90; W -0.36 -1.99 2.29; W 0.26 -2.98 -0.71; W -0.47 2.69 1.41; W 1.91 2.55 -0.10"}, "moving_most_across_the_top": "N, 2.0 Å from the guest", "at_the_end": {"neighbours": {"N": {"count": 2, "shortest_Å": 1.99, "mean_Å": 2.0}, "W": {"count": 9, "shortest_Å": 2.52, "mean_Å": 2.83}}, "charge_e": 1.62, "volume_Å³": 4.5, "moment_μB": 0.0}, "jump_Å": 2.73, "neighbours_left_behind": 8, "other_atoms_that_moved_over_1_Å": ["B 2.5"], "band": [[0.0, 0.0], [0.4, 0.45], [0.9, 1.18], [1.2, 1.92], [1.8, 2.11], [2.4, 2.39], [2.6, 2.26], [2.7, 2.03]], "other_bands'_tops_eV": ["2.50", "4.54 (unfinished)", "4.87 (unfinished)"], "moved_with_spin": false, "rise_in_the_cell's_pressure_from_start_to_top_GPa": 1.64}, "notes_on_the_results": {"doubts": ["The guest was still finding lower places when its search ended, so fewer ways out of the last were tried.", "The host settled by 0.3 eV around this guest, so its cell is no longer quite the one that other guests met."]}}, {"cell": 1, "solution_energy_eV": {"r²SCAN": 1.67, "PBEsol": 1.55, "RPBE": 1.72}, "barrier_eV": {"r²SCAN": 0.93, "PBEsol": 0.98, "RPBE": 0.94}, "top_over_the_element_eV": {"r²SCAN": 2.6, "PBEsol": 2.53, "RPBE": 2.66}, "end_over_start_eV": {"r²SCAN": -0.69, "PBEsol": -0.69, "RPBE": -0.56}, "log10_of_the_hop's_rate_per_s": {"100 °C": {"r²SCAN": 0.3, "PBEsol": -0.4, "RPBE": 0.2, "spread": 0.7}, "400 °C": {"r²SCAN": 6.2, "PBEsol": 5.8, "RPBE": 6.1, "spread": 0.4}}, "host_settled_in_another_run_by_eV": {"r²SCAN": 0.1}, "in_r²SCAN": {"start's_distance_from_the_void_Å": 0.3, "at_the_start": {"neighbours": {"B": {"count": 1, "shortest_Å": 2.18, "mean_Å": 2.18}, "N": {"count": 3, "shortest_Å": 1.94, "mean_Å": 2.02}, "W": {"count": 8, "shortest_Å": 2.61, "mean_Å": 2.8}}, "charge_e": 1.65, "volume_Å³": 4.2, "moment_μB": 0.0}, "host_atoms_displaced_over_1_Å_at_the_start": {}, "rise_in_the_cell's_pressure_on_insertion_GPa": 2.77, "estimated_change_at_a_relaxed_volume_eV": {"solution_energy": -0.11, "barrier": -0.03}, "at_the_top": {"neighbours": {"N": {"count": 3, "shortest_Å": 1.89, "mean_Å": 2.02}, "W": {"count": 9, "shortest_Å": 2.45, "mean_Å": 2.99}}, "charge_e": 1.63, "volume_Å³": 4.5, "moment_μB": 0.0, "atoms_near": "N -0.83 0.40 1.65; N 0.73 -1.65 -1.02; N 0.04 0.79 -1.94; W 2.06 0.13 -1.32; W -1.01 -1.20 -2.01; W 1.08 1.41 1.87; W -2.45 -0.61 0.82; B 0.02 2.69 0.38; N -2.91 1.14 -0.56; W -0.67 -2.87 1.27; W 2.96 -0.74 1.17; W -0.62 -0.89 3.16; B 1.33 -2.20 2.16; W 0.19 2.85 -1.79; W -1.97 1.10 -2.62; W 1.86 -2.99 0.01"}, "moving_most_across_the_top": "the guest", "at_the_end": {"neighbours": {"B": {"count": 1, "shortest_Å": 2.38, "mean_Å": 2.38}, "N": {"count": 2, "shortest_Å": 1.99, "mean_Å": 2.0}, "W": {"count": 8, "shortest_Å": 2.54, "mean_Å": 2.71}}, "charge_e": 1.61, "volume_Å³": 4.3, "moment_μB": 0.0}, "jump_Å": 2.42, "neighbours_left_behind": 7, "other_atoms_that_moved_over_1_Å": [], "band": [[0.0, 0.0], [0.2, 0.13], [0.6, 0.53], [1.4], [2.2, 0.33], [2.4, -0.19], [2.4, -0.45]], "other_bands'_tops_eV": ["1.06", "2.91", "2.91 (unfinished)", "3.35 (unfinished)"], "moved_with_spin": false, "rise_in_the_cell's_pressure_from_start_to_top_GPa": 0.37}}, {"cell": 2, "took_the_site_of_a_host_atom": "W", "solution_energy_eV": {"r²SCAN": -0.08, "PBEsol": -0.22, "RPBE": 0.04}, "barrier_eV": {"r²SCAN": 5.46, "PBEsol": 5.8, "RPBE": 5.44}, "top_over_the_element_eV": {"r²SCAN": 5.38, "PBEsol": 5.57, "RPBE": 5.48}, "end_over_start_eV": {"r²SCAN": 4.64, "PBEsol": 4.74, "RPBE": 4.53}, "log10_of_the_hop's_rate_per_s": {"100 °C": {"r²SCAN": -60.9, "PBEsol": -65.4, "RPBE": -60.5, "spread": 4.9}, "400 °C": {"r²SCAN": -27.7, "PBEsol": -30.3, "RPBE": -27.6, "spread": 2.7}}, "host_settled_in_another_run_by_eV": {"r²SCAN": 0.15}, "in_r²SCAN": {"start's_distance_from_the_void_Å": 1.8, "at_the_start": {"neighbours": {"B": {"count": 2, "shortest_Å": 2.64, "mean_Å": 2.65}, "N": {"count": 1, "shortest_Å": 2.27, "mean_Å": 2.27}, "W": {"count": 10, "shortest_Å": 3.0, "mean_Å": 3.16}}, "charge_e": 1.65, "volume_Å³": 6.0, "moment_μB": 0.0, "atoms_near": "N 0.86 1.68 -1.27; B -1.39 1.75 1.41; B 0.17 -2.63 0.29; N 0.47 -0.71 -2.62; W -2.24 1.83 -0.78; W 1.29 -1.62 2.24; W -1.79 -2.36 0.84; W -0.40 -2.45 -1.90; W -0.73 -0.06 3.05; W -0.07 3.17 -0.12; W -2.90 0.16 1.33; W -2.85 -0.90 -1.25; W 2.62 1.88 -0.44; W -1.24 0.12 -3.12; W 1.80 0.84 -3.00"}, "host_atoms_displaced_over_1_Å_at_the_start": {"B": 2, "N": 1, "W": 4}, "rise_in_the_cell's_pressure_on_insertion_GPa": 3.04, "estimated_change_at_a_relaxed_volume_eV": {"solution_energy": -0.12, "barrier": -0.29}, "at_the_top": {"neighbours": {"N": {"count": 4, "shortest_Å": 1.86, "mean_Å": 2.07}, "W": {"count": 9, "shortest_Å": 2.43, "mean_Å": 2.86}}, "charge_e": 1.63, "volume_Å³": 4.2, "moment_μB": 0.0, "atoms_near": "N -0.28 -1.57 -0.96; N 1.49 -0.69 0.98; N -1.16 0.85 -1.39; W -1.63 1.72 0.52; W 1.73 1.59 0.72; N -2.36 -0.31 0.78; W -0.90 -2.47 0.78; W 1.84 -2.00 -0.66; W -2.36 -1.02 -1.25; W -0.30 -0.45 -2.91; W 0.15 2.40 -1.75; W 0.78 -0.56 2.91; N 3.03 1.15 -0.75; W 2.46 0.13 -2.43; N 1.40 1.49 2.84"}, "moving_most_across_the_top": "the guest", "at_the_end": {"neighbours": {"N": {"count": 4, "shortest_Å": 1.93, "mean_Å": 2.1}, "W": {"count": 9, "shortest_Å": 2.43, "mean_Å": 2.87}}, "charge_e": 1.64, "volume_Å³": 4.3, "moment_μB": 0.0}, "jump_Å": 5.52, "neighbours_left_behind": 13, "other_atoms_that_moved_over_1_Å": ["N 1.9", "N 1.1"], "band": [[0.0, 0.0], [0.0, 0.76], [0.6, 0.93], [2.1, 3.58], [3.6, 4.33], [4.7, 5.6], [5.5, 4.76]], "other_bands'_tops_eV": ["6.58"], "proposed_paths_that_gave_no_band": 1, "moved_with_spin": false, "rise_in_the_cell's_pressure_from_start_to_top_GPa": 2.42}}, {"cell": 2, "solution_energy_eV": {"r²SCAN": 1.71, "PBEsol": 1.67, "RPBE": 1.79}, "barrier_eV": {"r²SCAN": 1.32, "PBEsol": 1.31, "RPBE": 1.15}, "top_over_the_element_eV": {"r²SCAN": 3.03, "PBEsol": 2.98, "RPBE": 2.94}, "end_over_start_eV": {"r²SCAN": 0.53, "PBEsol": 0.4, "RPBE": 0.37}, "log10_of_the_hop's_rate_per_s": {"100 °C": {"r²SCAN": -4.9, "PBEsol": -4.8, "RPBE": -2.6, "spread": 2.3}, "400 °C": {"r²SCAN": 3.3, "PBEsol": 3.3, "RPBE": 4.6, "spread": 1.3}}, "host_settled_in_another_run_by_eV": {"r²SCAN": 0.15}, "in_r²SCAN": {"start's_distance_from_the_void_Å": 1.2, "at_the_start": {"neighbours": {"B": {"count": 1, "shortest_Å": 2.7, "mean_Å": 2.7}, "N": {"count": 1, "shortest_Å": 2.07, "mean_Å": 2.07}, "W": {"count": 10, "shortest_Å": 2.58, "mean_Å": 2.82}}, "charge_e": 1.56, "volume_Å³": 4.6, "moment_μB": 0.0, "atoms_near": "N -1.63 1.25 0.23; W -2.46 -0.70 -0.35; W 2.16 -0.34 1.43; W -0.28 -1.56 -2.11; W -0.09 2.61 -0.41; B 2.10 1.68 0.12; W 2.07 0.24 -1.76; W -0.06 -1.04 2.60; W 0.51 1.74 2.15; W -0.24 -2.82 0.41; B -1.99 0.09 -2.45; W -2.32 0.47 2.22; W -0.19 1.18 -3.09"}, "host_atoms_displaced_over_1_Å_at_the_start": {"B": 2, "N": 1, "W": 2}, "rise_in_the_cell's_pressure_on_insertion_GPa": 2.62, "estimated_change_at_a_relaxed_volume_eV": {"solution_energy": -0.09, "barrier": -0.11}, "at_the_top": {"neighbours": {"B": {"count": 1, "shortest_Å": 2.51, "mean_Å": 2.51}, "W": {"count": 7, "shortest_Å": 2.49, "mean_Å": 2.72}}, "charge_e": 1.5, "volume_Å³": 5.4, "moment_μB": 0.0, "atoms_near": "W 1.52 1.08 1.65; B 1.10 -1.24 1.88; W -1.73 -1.88 0.01; W -0.84 -0.13 -2.44; W 1.35 1.64 -1.67; W -0.76 0.26 2.62; W 1.14 -1.96 -1.95; W -2.93 0.59 -0.27; N 2.58 -1.61 -0.56; B 1.41 2.97 0.19; N -2.25 2.47 0.34; N 2.04 -0.12 -2.78"}, "moving_most_across_the_top": "the guest", "at_the_end": {"neighbours": {"B": {"count": 1, "shortest_Å": 2.4, "mean_Å": 2.4}, "N": {"count": 1, "shortest_Å": 2.13, "mean_Å": 2.13}, "W": {"count": 10, "shortest_Å": 2.57, "mean_Å": 2.95}}, "charge_e": 1.57, "volume_Å³": 5.0, "moment_μB": 0.0}, "jump_Å": 2.93, "neighbours_left_behind": 8, "other_atoms_that_moved_over_1_Å": ["B 1.4"], "band": [[0.0, 0.0], [0.1, 0.16], [0.3, 0.49], [0.8, 1.04], [1.5, 1.29], [1.9, 1.18], [2.3, 0.91], [2.5, 0.78], [2.7, 0.79], [2.8, 0.72], [2.9, 0.61]], "other_bands'_tops_eV": ["1.29", "1.29", "2.68 (unfinished)", "2.73 (unfinished)"], "moved_with_spin": false, "rise_in_the_cell's_pressure_from_start_to_top_GPa": 1.2}}, {"cell": 3, "solution_energy_eV": {"r²SCAN": 0.0, "PBEsol": 0.21, "RPBE": 0.38}, "barrier_eV": {"r²SCAN": 1.24, "PBEsol": 0.89, "RPBE": 0.84}, "top_over_the_element_eV": {"r²SCAN": 1.25, "PBEsol": 1.1, "RPBE": 1.23}, "end_over_start_eV": {"r²SCAN": 0.91, "PBEsol": 0.72, "RPBE": 0.59}, "log10_of_the_hop's_rate_per_s": {"100 °C": {"r²SCAN": -3.9, "PBEsol": 0.9, "RPBE": 1.5, "spread": 5.4}, "400 °C": {"r²SCAN": 3.8, "PBEsol": 6.5, "RPBE": 6.8, "spread": 3.0}}, "in_r²SCAN": {"start's_distance_from_the_void_Å": 0.2, "at_the_start": {"neighbours": {"B": {"count": 1, "shortest_Å": 2.21, "mean_Å": 2.21}, "N": {"count": 4, "shortest_Å": 2.0, "mean_Å": 2.05}, "W": {"count": 10, "shortest_Å": 2.76, "mean_Å": 2.97}}, "charge_e": 1.69, "volume_Å³": 4.2, "moment_μB": 0.0, "atoms_near": "N -1.69 -0.28 -1.02; N 1.95 0.14 -0.63; N -0.02 1.90 -0.83; N 0.34 -2.04 0.25; B -1.13 0.21 1.88; W 1.82 2.06 0.29; W -1.55 -2.29 -0.59; W 0.44 -1.45 2.40; W 1.77 -1.72 -1.52; W -1.53 1.42 -2.16; W -1.28 2.55 0.97; W 1.46 1.37 -2.32; W 2.76 -0.51 1.25; W 0.76 1.41 2.66; W -3.11 0.32 0.30; B -2.53 0.95 2.38"}, "host_atoms_displaced_over_1_Å_at_the_start": {}, "rise_in_the_cell's_pressure_on_insertion_GPa": 1.78, "estimated_change_at_a_relaxed_volume_eV": {"solution_energy": -0.04, "barrier": -0.05}, "at_the_top": {"neighbours": {"B": {"count": 1, "shortest_Å": 2.35, "mean_Å": 2.35}, "N": {"count": 2, "shortest_Å": 2.0, "mean_Å": 2.05}, "W": {"count": 7, "shortest_Å": 2.76, "mean_Å": 3.01}}, "charge_e": 1.68, "volume_Å³": 5.2, "moment_μB": 0.0, "atoms_near": "N 1.78 -0.58 0.70; N -1.38 0.71 -1.41; B -0.42 1.42 1.83; N -0.05 -2.41 -1.09; W -1.96 -1.33 -1.41; W 1.07 -0.14 2.61; W 2.54 -0.37 -1.42; W -2.46 1.61 0.27; W 0.35 -1.14 -2.78; W -2.09 -0.38 2.32; B -2.03 -2.30 0.74; N 2.75 1.47 -0.58; N 0.68 3.07 -0.81; W -0.78 2.50 -2.19"}, "moving_most_across_the_top": "the guest", "at_the_end": {"neighbours": {"B": {"count": 2, "shortest_Å": 2.51, "mean_Å": 2.58}, "N": {"count": 3, "shortest_Å": 2.04, "mean_Å": 2.16}, "W": {"count": 7, "shortest_Å": 2.77, "mean_Å": 3.0}}, "charge_e": 1.69, "volume_Å³": 5.0, "moment_μB": 0.0}, "jump_Å": 2.05, "neighbours_left_behind": 8, "other_atoms_that_moved_over_1_Å": ["W 1.8", "W 1.3", "N 1.2"], "band": [[0.0, 0.0], [0.0, 0.11], [0.1, 0.24], [0.1, 0.3], [0.2, 0.57], [0.3, 0.81], [0.4, 0.98], [0.6, 0.86], [0.7, 0.76], [1.6], [2.0, 0.82]], "other_bands'_tops_eV": ["2.79 (unfinished)", "3.16 (unfinished)", "3.21 (unfinished)", "3.22 (unfinished)", "3.29 (unfinished)"], "moved_with_spin": false, "rise_in_the_cell's_pressure_from_start_to_top_GPa": 0.75}}, {"cell": 3, "solution_energy_eV": {"PBEsol": 1.07, "RPBE": 1.25}, "barrier_eV": {"r²SCAN": 2.3, "PBEsol": 2.47, "RPBE": 2.14}, "top_over_the_element_eV": {"r²SCAN": 3.35, "PBEsol": 3.54, "RPBE": 3.39}, "end_over_start_eV": {"r²SCAN": 1.97, "PBEsol": 2.12, "RPBE": 1.81}, "log10_of_the_hop's_rate_per_s": {"100 °C": {"r²SCAN": -18.1, "PBEsol": -20.5, "RPBE": -16.0, "spread": 4.5}, "400 °C": {"r²SCAN": -4.1, "PBEsol": -5.3, "RPBE": -2.9, "spread": 2.4}}, "in_r²SCAN": {"start's_distance_from_the_void_Å": 0.3, "at_the_start": {"neighbours": {"B": {"count": 2, "shortest_Å": 2.26, "mean_Å": 2.33}, "N": {"count": 3, "shortest_Å": 1.92, "mean_Å": 1.98}, "W": {"count": 8, "shortest_Å": 2.59, "mean_Å": 2.76}}, "charge_e": 1.65, "volume_Å³": 4.0, "moment_μB": 0.0, "atoms_near": "N -1.30 -0.58 1.28; N -0.37 -1.57 -1.19; N -0.67 1.87 0.39; B 1.53 -1.38 0.93; B 0.50 1.90 1.37; W 1.07 2.15 -0.95; W -0.65 -2.44 0.65; W 2.27 -0.56 -1.20; W -1.72 1.59 -1.40; W -0.08 -0.30 -2.76; W 2.35 0.68 1.47; W 0.10 -0.68 2.82; W -1.98 1.24 1.87; N -3.15 1.19 -0.01; N 2.77 1.36 -1.73; W -2.34 -2.18 -1.59"}, "host_atoms_displaced_over_1_Å_at_the_start": {}, "rise_in_the_cell's_pressure_on_insertion_GPa": 2.2, "estimated_change_at_a_relaxed_volume_eV": {"solution_energy": -0.07, "barrier": -0.09}, "at_the_top": {"neighbours": {"B": {"count": 1, "shortest_Å": 2.21, "mean_Å": 2.21}, "N": {"count": 3, "shortest_Å": 1.89, "mean_Å": 2.02}, "W": {"count": 7, "shortest_Å": 2.47, "mean_Å": 2.75}}, "charge_e": 1.64, "volume_Å³": 4.2, "moment_μB": 0.0, "atoms_near": "N 1.10 -0.69 1.37; N -1.01 1.50 -0.87; N 1.41 1.62 0.23; B -1.51 -1.61 0.13; W 0.73 1.37 -1.93; W 0.74 1.16 2.18; W -2.05 -0.20 -1.66; W -0.52 -1.51 2.33; W -2.48 0.26 1.38; W -0.06 -2.30 -1.70; N 2.06 -1.61 -1.25; W 1.68 -2.44 0.55; B 2.65 1.76 1.15"}, "moving_most_across_the_top": "N, 2.0 Å from the guest", "at_the_end": {"neighbours": {"B": {"count": 1, "shortest_Å": 2.29, "mean_Å": 2.29}, "N": {"count": 3, "shortest_Å": 1.96, "mean_Å": 2.22}, "W": {"count": 8, "shortest_Å": 2.54, "mean_Å": 2.89}}, "charge_e": 1.63, "volume_Å³": 4.7, "moment_μB": 0.0}, "jump_Å": 2.3, "neighbours_left_behind": 8, "other_atoms_that_moved_over_1_Å": ["N 2.0"], "band": [[0.0, 0.0], [0.7, 0.85], [1.7, 1.04], [1.9, 1.16], [2.2, 2.39], [2.4, 2.3], [2.3, 2.09]], "other_bands'_tops_eV": ["2.79", "2.68 (unfinished)", "3.13 (unfinished)", "3.75 (unfinished)"], "moved_with_spin": false, "rise_in_the_cell's_pressure_from_start_to_top_GPa": 1.1}}], "run_times": ["a search for paths on the learned potential PET-MAD-S 1.6 (111 atoms): 3,422 s on 16 vCPUs (Intel Xeon).", "r²SCAN relaxations and elastic bands in our DFT code, for a guest in a void, 25 runs (111 atoms): 18 to 170 s each on one H100.", "searches for saddles and their ends with a learned potential, and not DFT, 14 runs (111 atoms): 11 to 122 s each on one shared H100.", "a search for paths on the learned potential PET-MAD-S 1.6, 6 runs (111 atoms): 1,494 to 2,909 s each on 4 vCPUs (AMD EPYC).", "searches for lower electronic states, and single points in r²SCAN, PBEsol and RPBE, in our DFT code, 7 runs (110 to 111 atoms): 32 to 101 s each on one H100.", "r²SCAN relaxation of an element's crystal in our DFT code (2 atoms): 7 s on 8 vCPUs (AMD EPYC).", "PBEsol relaxation of an element's crystal in our DFT code (2 atoms): 6 s on 8 vCPUs (AMD EPYC).", "RPBE relaxation of an element's crystal in our DFT code (2 atoms): 7 s on 8 vCPUs (AMD EPYC).", "searches for lower electronic states, and single points in r²SCAN, PBEsol and RPBE, in our DFT code, 3 runs (110 atoms): 34 to 39 s each on one H200."]}